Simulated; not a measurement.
{"material": "monolayer WS₂ on V(110)", "family": "contacts to monolayer semiconductors", "design": {"channel": "WS2", "contact": "V", "face": null}, "system": "monolayer WS₂ on V(110)", "channel": "WS₂", "contact": "V", "contact_structure": "bcc", "contact_face": "(110)", "method": "One unstrained sheet on a slab of the contact, relaxed in r²SCAN+rVV10 by our DFT code, with 0.1 eV of Gaussian smearing, from a structure that the learned potential PET-MAD had chosen and relaxed. The free sheet's HSE06 band edges, with spin–orbit shifts from r²SCAN in VASP, are placed by the electrostatic potential at the sheet's innermost atoms. The values are the cells' weighted mean.", "check_against_measurements": {"summary": "Against published spectra of 18 monolayers on clean conductors (such as those of Bruix et al.), hole barriers were 0.20 eV off (root mean square, and 0.64 at worst), and the change from one channel to another 0.13 eV off, while three monolayer transistors' electron barriers (Xing et al. and Liu et al.) were 0.16 to 0.63 eV under the calculated ones. The change from one contact to another is much less sure: in those spectra it was 0.23 eV off, no better than predicting no change (0.20), and in devices, mostly of thicker flakes that were calculated as one sheet, it was 0.34 eV off against 0.42, a gain that rests on one laboratory's series, with only 5 of 14 large calculated changes measured at half their size or more. One more measured contact gave no result, as its relaxation didn't settle. A later comparison, with one spectrum each of MoSSe, WSSe, PtTe₂, phosphorene, arsenene and PbI₂ (such as that of Sakano et al.), was worse: their hole barriers were 0.38 eV off (0.73 for phosphorene), and a change of channel 0.41 eV, against 0.73 for predicting none. Beyond those, only the dichalcogenides of Mo and W, PtSe₂, InSe and GaSe were compared. The other properties, the metallic compounds and most of the other contacts weren't.", "properties": {"electron barrier": {"bar": "missed, with an error of 0.23 eV in a change of contact in spectra, against 0.20 for predicting no change, though it met the bar in devices and, over all the spectra, for a change of channel", "least_change_taken_as_resolved": "0.45 eV"}, "hole barrier": {"bar": "missed, with an error of 0.23 eV in a change of contact in spectra, against 0.20 for predicting no change, though it met the bar in devices and, over all the spectra, for a change of channel", "least_change_taken_as_resolved": "0.45 eV"}}, "failed": {"a barrier's change between two contacts, against spectra": "an error in a change of 0.23 eV, against a bar of 0.40 and 0.20 for predicting no change, though it beat that against devices"}}, "limits": "This is an ideal, clean and static contact to an undoped sheet, unlike a metal that is evaporated straight onto one. The free sheet's edges are moved rigidly, which leaves out the contact's screening of the gap and the mixing of their states. Barriers read from transistors can be far lower. Only pure Fe, Co and Ni have spin, and no charge density wave is looked for. The sheet can shift one thin slab's work function by up to about 0.3 eV.", "caution": "Some of these results are doubtful; see the notes after them.", "definitions": "The electron barrier is the sheet's conduction edge less the Fermi level, and the hole barrier the Fermi level less its valence edge. The spacing is between the two facing planes of atoms. The work of separation parts the two without letting either relax.", "free_sheet": {"structure": "2H", "lattice_A": [3.17, 3.17], "ionisation_energy_eV": 5.89, "electron_affinity_eV": 3.823}, "values": {"electron_barrier_eV": 0.851, "hole_barrier_eV": 1.216, "work_function_of_slab_underside_eV": 4.942, "vacuum_level_change_on_adding_sheet_eV": -0.337, "rigid_work_of_separation_J_per_m2": 1.898, "spacing_between_outer_planes_A": 2.103}, "cells": [{"contact_thickness": "5 planes", "contact_strains": [0.0384, -0.0262], "area_A2": 69.6, "weight": 0.5, "values": {"electron_barrier_eV": 0.843, "hole_barrier_eV": 1.224, "work_function_of_slab_underside_eV": 4.948, "vacuum_level_change_on_adding_sheet_eV": -0.347, "rigid_work_of_separation_J_per_m2": 1.894, "spacing_between_outer_planes_A": 2.112}, "largest_force_eV_per_A": 0.024, "structure_from_learned_potential": {"cell_A": [[6.339, 0.0, 0.0], [0.0, 10.98, 0.0], [0.0, 0.0, 27.688]], "symbols": ["W", "S", "S", "W", "S", "S", "W", "S", "S", "W", "S", "S", "W", "S", "S", "W", "S", "S", "W", "S", "S", "W", "S", "S", "V", "V", "V", "V", "V", "V", "V", "V", "V", "V", "V", "V", "V", "V", "V", "V", "V", "V", "V", "V", "V", "V", "V", "V", "V", "V", "V", "V", "V", "V", "V", "V", "V", "V", "V", "V", "V", "V", "V", "V", "V", "V", "V", "V", "V", "V", "V", "V", "V", "V", "V", "V", "V", "V", "V"], "positions_A": [[0.204, 0.224, 19.011], [0.227, 2.019, 20.601], [0.17, 2.073, 17.382], [3.384, 0.237, 19.049], [3.385, 2.032, 20.62], [3.389, 2.081, 17.425], [1.805, 2.941, 19.073], [1.83, 4.749, 20.663], [1.884, 4.809, 17.506], [0.265, 5.707, 19.123], [0.274, 7.55, 20.649], [0.289, 7.521, 17.457], [4.98, 2.97, 19.098], [5.031, 4.777, 20.688], [4.996, 4.817, 17.563], [3.431, 5.71, 19.165], [3.41, 7.572, 20.668], [3.432, 7.494, 17.53], [1.83, 8.464, 19.069], [1.791, 10.312, 20.568], [1.832, 10.339, 17.308], [5.013, 8.421, 19.098], [4.976, 10.299, 20.591], [4.936, 10.21, 17.457], [0.04, 0.034, 15.547], [2.357, 1.002, 15.376], [0.593, 2.997, 15.246], [4.618, 2.048, 15.31], [2.85, 4.014, 15.355], [1.134, 5.968, 15.414], [5.152, 4.977, 15.245], [3.437, 7.015, 15.238], [1.724, 8.939, 15.396], [5.785, 7.986, 15.293], [4.067, 10.032, 15.251], [6.051, 9.482, 13.27], [2.017, 10.481, 13.27], [0.288, 1.497, 13.27], [4.322, 0.499, 13.27], [2.593, 2.495, 13.27], [0.864, 4.492, 13.27], [4.898, 3.494, 13.27], [3.17, 5.49, 13.27], [1.441, 7.486, 13.27], [5.475, 6.488, 13.27], [3.746, 8.484, 13.27], [5.763, 7.985, 11.139], [1.729, 8.983, 11.139], [0.0, 0.0, 11.139], [4.034, 9.982, 11.139], [2.305, 0.998, 11.139], [0.576, 2.994, 11.139], [4.61, 1.996, 11.139], [2.881, 3.993, 11.139], [1.153, 5.989, 11.139], [5.186, 4.991, 11.139], [3.458, 6.987, 11.139], [5.475, 6.488, 8.967], [1.441, 7.486, 8.967], [6.051, 9.482, 8.967], [3.746, 8.484, 8.967], [2.017, 10.481, 8.967], [0.288, 1.497, 8.967], [4.322, 0.499, 8.967], [2.593, 2.495, 8.967], [0.864, 4.492, 8.967], [4.898, 3.494, 8.967], [3.17, 5.49, 8.967], [5.186, 4.991, 7.0], [1.153, 5.989, 7.0], [5.763, 7.985, 7.0], [3.458, 6.987, 7.0], [1.729, 8.983, 7.0], [0.0, 0.0, 7.0], [4.034, 9.982, 7.0], [2.305, 0.998, 7.0], [0.576, 2.994, 7.0], [4.61, 1.996, 7.0], [2.881, 3.993, 7.0]]}, "structure_after_dft": {"cell_A": [[6.339, 0.0, 0.0], [0.0, 10.98, 0.0], [0.0, 0.0, 27.688]], "symbols": ["W", "S", "S", "W", "S", "S", "W", "S", "S", "W", "S", "S", "W", "S", "S", "W", "S", "S", "W", "S", "S", "W", "S", "S", "V", "V", "V", "V", "V", "V", "V", "V", "V", "V", "V", "V", "V", "V", "V", "V", "V", "V", "V", "V", "V", "V", "V", "V", "V", "V", "V", "V", "V", "V", "V", "V", "V", "V", "V", "V", "V", "V", "V", "V", "V", "V", "V", "V", "V", "V", "V", "V", "V", "V", "V", "V", "V", "V", "V"], "positions_A": [[0.052, -0.072, 18.976], [0.06, 1.74, 20.535], [0.043, 1.799, 17.255], [3.268, -0.068, 19.051], [3.23, 1.762, 20.586], [3.218, 1.727, 17.402], [1.655, 2.655, 19.019], [1.661, 4.462, 20.603], [1.716, 4.511, 17.378], [0.092, 5.399, 19.05], [0.109, 7.223, 20.622], [0.146, 7.248, 17.443], [4.806, 2.675, 19.017], [4.868, 4.474, 20.62], [4.811, 4.535, 17.464], [3.267, 5.424, 19.112], [3.272, 7.253, 20.66], [3.264, 7.209, 17.491], [1.694, 8.144, 19.077], [1.637, 10.02, 20.564], [1.69, 9.985, 17.397], [4.848, 8.128, 19.07], [4.857, 9.995, 20.584], [4.806, 9.931, 17.413], [0.038, -0.011, 15.595], [2.349, 1.074, 15.249], [0.59, 3.008, 15.275], [4.619, 2.023, 15.358], [2.837, 4.053, 15.269], [1.08, 5.969, 15.348], [5.118, 4.924, 15.199], [3.402, 7.009, 15.165], [1.748, 9.011, 15.276], [5.769, 7.951, 15.302], [4.107, 10.008, 15.198], [6.051, 9.482, 13.238], [2.017, 10.481, 13.238], [0.288, 1.497, 13.238], [4.322, 0.499, 13.238], [2.593, 2.495, 13.238], [0.864, 4.492, 13.238], [4.898, 3.494, 13.238], [3.17, 5.49, 13.238], [1.441, 7.486, 13.238], [5.475, 6.488, 13.238], [3.746, 8.484, 13.238], [5.763, 7.985, 11.154], [1.729, 8.983, 11.154], [0.0, 0.0, 11.154], [4.034, 9.982, 11.154], [2.305, 0.998, 11.154], [0.576, 2.994, 11.154], [4.61, 1.996, 11.154], [2.881, 3.993, 11.154], [1.153, 5.989, 11.154], [5.186, 4.991, 11.154], [3.458, 6.987, 11.154], [5.475, 6.488, 9.053], [1.441, 7.486, 9.053], [6.051, 9.482, 9.053], [3.746, 8.484, 9.053], [2.017, 10.481, 9.053], [0.288, 1.497, 9.053], [4.322, 0.499, 9.053], [2.593, 2.495, 9.053], [0.864, 4.492, 9.053], [4.898, 3.494, 9.053], [3.17, 5.49, 9.053], [5.186, 4.991, 7.076], [1.153, 5.989, 7.076], [5.763, 7.985, 7.076], [3.458, 6.987, 7.076], [1.729, 8.983, 7.076], [0.0, 0.0, 7.076], [4.034, 9.982, 7.076], [2.305, 0.998, 7.076], [0.576, 2.994, 7.076], [4.61, 1.996, 7.076], [2.881, 3.993, 7.076]]}}, {"contact_thickness": "6 planes", "contact_strains": [0.0384, -0.0262], "area_A2": 69.6, "weight": 0.5, "values": {"electron_barrier_eV": 0.858, "hole_barrier_eV": 1.208, "work_function_of_slab_underside_eV": 4.936, "vacuum_level_change_on_adding_sheet_eV": -0.326, "rigid_work_of_separation_J_per_m2": 1.901, "spacing_between_outer_planes_A": 2.094}, "largest_force_eV_per_A": 0.039, "structure_from_learned_potential": {"cell_A": [[6.339, 0.0, 0.0], [0.0, 10.98, 0.0], [0.0, 0.0, 29.812]], "symbols": ["W", "S", "S", "W", "S", "S", "W", "S", "S", "W", "S", "S", "W", "S", "S", "W", "S", "S", "W", "S", "S", "W", "S", "S", "V", "V", "V", "V", "V", "V", "V", "V", "V", "V", "V", "V", "V", "V", "V", "V", "V", "V", "V", "V", "V", "V", "V", "V", "V", "V", "V", "V", "V", "V", "V", "V", "V", "V", "V", "V", "V", "V", "V", "V", "V", "V", "V", "V", "V", "V", "V", "V", "V", "V", "V", "V", "V", "V", "V", "V", "V", "V", "V", "V", "V", "V", "V", "V", "V", "V"], "positions_A": [[3.953, 3.236, 21.173], [3.953, 5.031, 22.744], [3.958, 5.08, 19.546], [7.112, 3.222, 21.135], [7.135, 5.018, 22.724], [7.078, 5.071, 19.505], [5.548, 5.968, 21.222], [5.599, 7.774, 22.812], [5.563, 7.816, 19.687], [3.999, 8.708, 21.289], [3.978, 10.57, 22.793], [4.001, 10.493, 19.655], [8.713, 5.94, 21.196], [8.737, 7.747, 22.787], [8.791, 7.809, 19.63], [7.171, 8.706, 21.248], [7.181, 10.549, 22.775], [7.194, 10.52, 19.584], [5.58, 11.419, 21.225], [5.545, 13.299, 22.715], [5.504, 13.208, 19.582], [8.737, 11.461, 21.195], [8.699, 13.311, 22.693], [8.74, 13.337, 19.434], [0.025, 0.0, 17.416], [2.302, 0.954, 17.522], [0.616, 3.029, 17.675], [4.645, 2.047, 17.375], [2.933, 3.995, 17.502], [1.169, 5.991, 17.371], [5.193, 5.043, 17.435], [3.426, 7.008, 17.482], [1.711, 8.962, 17.537], [5.727, 7.973, 17.369], [4.014, 10.012, 17.363], [6.051, 9.482, 15.392], [2.017, 10.481, 15.392], [0.288, 1.497, 15.392], [4.322, 0.499, 15.392], [2.593, 2.495, 15.392], [0.864, 4.492, 15.392], [4.898, 3.494, 15.392], [3.17, 5.49, 15.392], [1.441, 7.486, 15.392], [5.475, 6.488, 15.392], [3.746, 8.484, 15.392], [5.763, 7.985, 13.262], [1.729, 8.983, 13.262], [0.0, 0.0, 13.262], [4.034, 9.982, 13.262], [2.305, 0.998, 13.262], [0.576, 2.994, 13.262], [4.61, 1.996, 13.262], [2.881, 3.993, 13.262], [1.153, 5.989, 13.262], [5.186, 4.991, 13.262], [3.458, 6.987, 13.262], [5.475, 6.488, 11.132], [1.441, 7.486, 11.132], [6.051, 9.482, 11.132], [3.746, 8.484, 11.132], [2.017, 10.481, 11.132], [0.288, 1.497, 11.132], [4.322, 0.499, 11.132], [2.593, 2.495, 11.132], [0.864, 4.492, 11.132], [4.898, 3.494, 11.132], [3.17, 5.49, 11.132], [5.186, 4.991, 8.969], [1.153, 5.989, 8.969], [5.763, 7.985, 8.969], [3.458, 6.987, 8.969], [1.729, 8.983, 8.969], [0.0, 0.0, 8.969], [4.034, 9.982, 8.969], [2.305, 0.998, 8.969], [0.576, 2.994, 8.969], [4.61, 1.996, 8.969], [2.881, 3.993, 8.969], [4.898, 3.494, 7.0], [0.864, 4.492, 7.0], [5.475, 6.488, 7.0], [3.17, 5.49, 7.0], [1.441, 7.486, 7.0], [6.051, 9.482, 7.0], [3.746, 8.484, 7.0], [2.017, 10.481, 7.0], [0.288, 1.497, 7.0], [4.322, 0.499, 7.0], [2.593, 2.495, 7.0]]}, "structure_after_dft": {"cell_A": [[6.339, 0.0, 0.0], [0.0, 10.98, 0.0], [0.0, 0.0, 29.812]], "symbols": ["W", "S", "S", "W", "S", "S", "W", "S", "S", "W", "S", "S", "W", "S", "S", "W", "S", "S", "W", "S", "S", "W", "S", "S", "V", "V", "V", "V", "V", "V", "V", "V", "V", "V", "V", "V", "V", "V", "V", "V", "V", "V", "V", "V", "V", "V", "V", "V", "V", "V", "V", "V", "V", "V", "V", "V", "V", "V", "V", "V", "V", "V", "V", "V", "V", "V", "V", "V", "V", "V", "V", "V", "V", "V", "V", "V", "V", "V", "V", "V", "V", "V", "V", "V", "V", "V", "V", "V", "V", "V"], "positions_A": [[3.947, 3.231, 21.127], [3.928, 5.029, 22.7], [3.94, 5.068, 19.48], [7.074, 3.209, 21.061], [7.112, 4.998, 22.661], [7.042, 5.07, 19.414], [5.518, 5.966, 21.171], [5.581, 7.769, 22.763], [5.534, 7.792, 19.604], [3.983, 8.689, 21.232], [3.952, 10.554, 22.735], [3.974, 10.464, 19.584], [8.694, 5.924, 21.133], [8.71, 7.736, 22.724], [8.773, 7.795, 19.546], [7.137, 8.681, 21.17], [7.164, 10.529, 22.709], [7.172, 10.512, 19.524], [5.556, 11.406, 21.163], [5.528, 13.281, 22.664], [5.472, 13.194, 19.516], [8.724, 11.442, 21.126], [8.669, 13.3, 22.624], [8.718, 13.326, 19.372], [0.023, -0.008, 17.39], [2.322, 0.967, 17.488], [0.623, 3.039, 17.684], [4.662, 2.07, 17.315], [2.944, 4.002, 17.428], [1.158, 5.96, 17.316], [5.162, 5.054, 17.416], [3.416, 7.012, 17.429], [1.691, 8.945, 17.467], [5.692, 7.952, 17.283], [4.022, 10.024, 17.299], [6.051, 9.482, 15.362], [2.017, 10.481, 15.362], [0.288, 1.497, 15.362], [4.322, 0.499, 15.362], [2.593, 2.495, 15.362], [0.864, 4.492, 15.362], [4.898, 3.494, 15.362], [3.17, 5.49, 15.362], [1.441, 7.486, 15.362], [5.475, 6.488, 15.362], [3.746, 8.484, 15.362], [5.763, 7.985, 13.258], [1.729, 8.983, 13.258], [0.0, 0.0, 13.258], [4.034, 9.982, 13.258], [2.305, 0.998, 13.258], [0.576, 2.994, 13.258], [4.61, 1.996, 13.258], [2.881, 3.993, 13.258], [1.153, 5.989, 13.258], [5.186, 4.991, 13.258], [3.458, 6.987, 13.258], [5.475, 6.488, 11.175], [1.441, 7.486, 11.175], [6.051, 9.482, 11.175], [3.746, 8.484, 11.175], [2.017, 10.481, 11.175], [0.288, 1.497, 11.175], [4.322, 0.499, 11.175], [2.593, 2.495, 11.175], [0.864, 4.492, 11.175], [4.898, 3.494, 11.175], [3.17, 5.49, 11.175], [5.186, 4.991, 9.066], [1.153, 5.989, 9.066], [5.763, 7.985, 9.066], [3.458, 6.987, 9.066], [1.729, 8.983, 9.066], [0.0, 0.0, 9.066], [4.034, 9.982, 9.066], [2.305, 0.998, 9.066], [0.576, 2.994, 9.066], [4.61, 1.996, 9.066], [2.881, 3.993, 9.066], [4.898, 3.494, 7.088], [0.864, 4.492, 7.088], [5.475, 6.488, 7.088], [3.17, 5.49, 7.088], [1.441, 7.486, 7.088], [6.051, 9.482, 7.088], [3.746, 8.484, 7.088], [2.017, 10.481, 7.088], [0.288, 1.497, 7.088], [4.322, 0.499, 7.088], [2.593, 2.495, 7.088]]}}], "notes_on_the_results": {"notes": ["the sheet is chemically bound, by over 1 J/m², so mixed states may lie in its gap, and the barriers only say where the free sheet's edges would lie"]}, "run_times": ["starting structure from the learned potential PET-MAD, 2 runs (79 to 90 atoms): 74 to 83 s each on 16 vCPUs (AMD EPYC).", "r²SCAN+rVV10 relaxation in our DFT code, 2 runs (79 to 90 atoms): 383 to 812 s each on 16 vCPUs (AMD EPYC).", "r²SCAN+rVV10 single point in our DFT code, 2 runs (79 to 90 atoms): 112 to 170 s each on 60 vCPUs (AMD EPYC).", "r²SCAN+rVV10 single points on the whole and its two parts in our DFT code, 2 runs (79 to 90 atoms): 237 to 294 s each on 16 vCPUs (AMD EPYC, Intel Xeon)."]}